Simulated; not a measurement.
{"formula": "Y3RhGe3", "space_group": "C2/m", "property": "Bader charges", "method": {"name": "r²SCAN, with Bader's analysis of the density", "program": "our DFT code", "known_error": "In our tests on over 100 crystals, our DFT code's and VASP's mean charges of an element differed by 0.01 e in the median, and by about 0.3 e at most, in perchlorates, where our DFT code's match a calculation with all the electrons."}, "notes": ["Sites are numbered by element in the order of the structure's list, and are given only where an element's atoms differ by 0.05 e or more.", "A Bader charge is not an oxidation state: in a salt it's usually smaller, and in an alloy it also counts how the atoms share the space.", "Our own script averages the atoms' charges, and gives any maximum of the density on a bond between two like atoms of a non-metal or metalloid to those atoms.", "Electrons between the atoms, as in an electride, count as an atom's unless the density has a maximum there."], "structure": {"cell": {"a": 10.745, "b": 4.258, "c": 13.832, "beta": 110.21}, "sites": [["Y", "4i", 0.0277, 0, 0.3801], ["Y", "4i", 0.0989, 0, 0.9208], ["Y", "4i", 0.2401, 0, 0.2291], ["Rh", "4i", 0.2563, 0, 0.5862], ["Ge", "4i", 0.3673, 0, 0.4516], ["Ge", "4i", 0.3739, 0, 0.9232], ["Ge", "4i", 0.4606, 0, 0.7618]], "relaxed_in": "r²SCAN", "starting_structure": "a calculated one from the Alexandria database"}, "values": {"mean_charges_e": {"Y": 1.6, "Rh": -1.05, "Ge": -1.25}, "charges_of_unlike_sites_e": {"Y1": 1.66, "Y2": 1.54, "Y3": 1.59, "Ge1": -0.59, "Ge2": -1.64, "Ge3": -1.51}, "mean_basin_volumes_Å3": {"Y": 16.5, "Rh": 21.7, "Ge": 25.8}}, "ground_state": {"method": "r²SCAN", "program": "our DFT code", "energy_above_hull_meV_per_atom": 2, "magnetic_order": "none"}, "run_times": {"this_property": ["Our DFT code, r²SCAN single point with Bader charges (14 atoms, 288 k-points): 21 s on 16 vCPUs (AMD EPYC)."]}}